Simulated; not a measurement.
{"formula": "Ag2HgGeTe4", "space_group": "I-4", "property": "infrared spectrum", "method": {"name": "r²SCAN+rVV10, from the harmonic vibrations at Γ and the Born charges, with the response to a field in r²SCAN", "program": "dft", "known_error": "In our tests of r²SCAN on 200 measured infrared and Raman lines of 41 crystals, half of the frequencies were within 1.6% and nine in ten within 7%, soft ones worst, but no intensity was compared with a measurement."}, "notes": ["By symmetry, the optical modes are 3A, seen in Raman spectra alone; and 6B + 6E, seen in both Raman and infrared spectra.", "Only a few kinds of bond are examined in naming a mode's motion, so it may also stretch others.", "The lines are at their harmonic, transverse frequencies. Stability away from Γ wasn't calculated. Intensities are areas, averaged over directions and for a mole of the formula as it's written. A relative one has the largest as 100, and is null where symmetry forbids the line. Brackets give the direction of the field that is absorbed. Only the main shares of the kinetic energy are given.", "The remaining notes are on the crystal's structure and ground state.", "r²SCAN+rVV10 puts Cu's and Ag's filled d levels too high, so such a compound's gap is typically 0.6 to 1.1 eV too narrow, and can close.", "With spin–orbit coupling a gap in r²SCAN+rVV10 is usually too narrow, so it needn't be nearer the real one than the gap without."], "caution": "Some of these results are doubtful; see the notes after them.", "structure": {"cell": {"a": 6.38, "c": 12.457}, "sites": [["Ag", "2a", 0, 0, 0], ["Ag", "2c", 0, 0.5, 0.25], ["Hg", "2b", 0, 0, 0.5], ["Ge", "2d", 0, 0.5, 0.75], ["Te", "8g", 0.2333, 0.2568, 0.8696]], "relaxed_in": "r²SCAN+rVV10", "starting_structure": "a calculated one, made by putting other elements into a structure from the Materials Project or the Crystallography Open Database and relaxing it with the learned potential PET-OMat"}, "values": {"infrared_active_lines": 12, "strongest_line_cm-1": null}, "ground_state": {"method": "r²SCAN+rVV10", "program": "dft", "energy_above_hull_meV_per_atom": 7, "magnetic_order": "none"}, "notes_on_the_results": {"notes": ["In r²SCAN+rVV10 the least direct gap is only 0.10 eV, under our limit of 0.3 eV, below which the response to a field may not be converged. So the spectrum's numbers are only as calculated, and none but the number of lines counts as a value.", "The Born charges, as means over directions and each element's atoms, are 1.21 for Ag, 2.90 for Hg, 2.48 for Ge and −1.95 for Te. A line's dipole needn't follow from the mean Born charges, since their principal values run from −2.79 to −1.41 for Te.", "The lowest frequency is too near zero to tell whether the crystal would distort, since for such a vibration a real one under 20 cm⁻¹ can't be told from an imaginary one.", "Spin–orbit coupling closes the gap in r²SCAN+rVV10, so these values, which leave it out, may be far off."]}, "run_times": {"this_property": ["r²SCAN+rVV10 finite-difference Γ-point phonons with their ground state, 2 runs (8 atoms): 2.4 min (144 k-points) and 7.0 min (600 k-points) on 16 vCPUs (AMD EPYC).", "r²SCAN DFPT permittivity and Born charges with their ground state (8 atoms, 144 k-points, 7×7×7 k-mesh for the density and further k-points of its own for the field's response): 1.8 min on 16 vCPUs (AMD EPYC).", "Together these used 3.0 vCPU-hours."]}}